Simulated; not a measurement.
{"formula": "AgGa2Te4", "space_group": "P-42m", "property": "optical response and colour of a metal", "method": {"name": "r²SCAN+rVV10", "program": "dft", "known_error": "In our tests on 21 metals, its reflectance near 633 nm missed the measured one by 4 percentage points in the median, but by 19 to 28 in copper, TiN and AuAl₂, and in an earlier test by 38 in VN."}, "notes": ["The spectrum is that of independent particles, without local fields or spin–orbit coupling. The free electrons' damping isn't calculated, but taken as 0.1 eV. The transitions between bands are smeared by 0.1 eV, and their lifetimes, which would smooth peaks and dips, are left out.", "A reflectance is a flat surface's at normal incidence, and the colour is that of its mirror reflection in daylight. They and ε are means over polarisations. The film is free-standing and has that mean ε, and the sunlight is AM1.5G. The sphere is far smaller than the wavelength, and a value for a range is a mean over photon energy. The dip is the lowest clear local minimum from 390 to 750 nm, and its place is only rough.", "The lowest plasmon is taken as the first energy at which ε₁ rises through zero with an ε₂ under 2, or under 5 if that zero is sharp. The strongest peak of energy loss can lie far higher. Over 8 eV ε₁ often grazes zero, so the plasmon can be many eV wide, and another zero could have counted. Its energy hasn't been tested against measurement."], "values": {"unscreened_plasma_energy_of_free_electrons_eV": 2.72, "least_unscreened_plasma_energy_over_polarisations_eV": 1.27, "polarisation_of_plasmon_and_onset": "across c", "lowest_plasmon_eV": 14.99, "interband_onset_eV": null, "reflectance_percent": {"450 nm": 30, "550 nm": 24, "633 nm": 22, "650 nm": 22}, "permittivity_at_633_nm": {"ε1": 6.7, "ε2": 2.9}, "dip_in_reflectance": {"wavelength_nm": 740, "reflectance_percent": 20}, "interband_ε2": {"0.5 eV": 5.5, "0.75 eV": 2.8, "1 eV": 1.9, "1.25 eV": 2.6, "1.5 eV": 2.4, "2 eV": 2.6, "3 eV": 5.7, "5 eV": 11}, "colour_CIELAB": {"L*": 56, "a*": -1, "b*": -9, "C*": 9}, "sunlight_absorbed_by_an_opaque_piece_percent": 70, "daylight_through_a_10_nm_film_percent": 68, "width_of_hyperbolic_range_eV": 0.4, "absorption_of_a_small_sphere_in_water_um2_per_um3": {"400 to 700 nm": 6.0, "700 to 1350 nm": 10}, "mean_interband_ε2_from_800_to_2500_nm": 2.7}, "structure": {"cell": {"a": 5.732, "c": 6.582}, "sites": [["Ag", "1a", 0, 0, 0], ["Ga", "2f", 0.5, 0, 0.5], ["Te", "4n", 0.2715, 0.2715, 0.2487]], "relaxed_in": "r²SCAN+rVV10", "starting_structure": "a calculated one from the Alexandria database"}, "ground_state": {"method": "r²SCAN+rVV10", "program": "dft", "energy_above_hull_meV_per_atom": 47, "magnetic_order": "none"}, "notes_on_the_results": {"notes": ["The free electrons' plasma energy is 2.72 eV (3.2 across c and 1.3 along c). The plasmon is given for light polarised across c, where the crystal conducts best. That polarisation's ε₁ first rises through zero at 1.14 eV, but with an ε₂ of 3.9 that is too damped to count as a plasmon. With such a loss a zero counts only if its width is under a fifth of its energy, and this one's width is 0.58 eV. The lowest zero that is sharp, or has little loss, is the plasmon at 14.99 eV.", "Up to 8 eV, the mean ε₂ of the transitions between bands has a local peak of 12 at 4.6 eV. For light polarised across c, the ε₂ of the transitions between bands is already over 1 at 0.3 eV, the lowest energy that is looked at, so no onset is given. A clear window, in which it stays under 1 just above the plasmon, is looked for only where the plasmon lies under 5 eV.", "At 633 nm, by axis, ε is 5.0 + 2.6i across c and 10 + 3.4i along c. Depending on the polarisation, it reflects 18% across c and 29% along c, a contrast of 11 points.", "Between 0.5 and 5 eV, a small sphere of it in water absorbs with its most prominent peak at 0.99 eV, where its cross-section for each volume is 20 μm² per μm³ and ε is −3.3 + 3.6i for the polarisation that absorbs most. By 5 eV that cross-section has risen further, to 43. The sphere's plasmon needs ε₁ near −3.5 and a small ε₂.", "From 0.57 eV to 0.97 eV the crystal is hyperbolic: ε₁ is negative for one polarisation and positive for another, and in both larger in size than ε₂. The loss matters least at 0.65 eV, where ε is −19 + 8.3i across c and 4.4 + 1.8i along c. Its lower end is set by the positive ε₁, and just beyond it ε is 2.7 + 3.0i along c. Its upper end is set by the negative ε₁, and just beyond it ε is −3.6 + 3.7i across c."]}, "run_times": {"this_property": ["r²SCAN+rVV10 single point with independent-particle optics (7 atoms, 288 k-points, 144-point k-mesh for the optics, 114 bands, k·p interpolation between the k-points): 61 s on 4 vCPUs (AMD EPYC)."]}}